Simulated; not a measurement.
{"formula": "LaRh5", "space_group": "Imma", "property": "relaxed structure and formation energy", "method": {"name": "r²SCAN", "program": "dft", "known_error": "On alloys and other crystals with few anions or none in our tests, it missed measured formation enthalpies by 0.05 eV per atom and volumes by 1.5% on average. Its competing phases and elements may have used any of our builds. Put on one zero, their energies agreed within 0.13 meV per atom in nine of ten, but about one magnetic run in fifty ended in another state."}, "notes": ["A learned potential took the relaxation's first steps, and DFT finished it. No distortion of lower symmetry was looked for, except any that an order of spins or orbitals brings, so the crystal may be unstable against one.", "The hull is built from a list of measured and predicted phases of these elements, in the same method. Most of those were relaxed by a learned potential and then loosely by DFT, which in a few left the potential's cell as it was.", "In our tests the cohesive energies of 22 transition metals missed by 0.4 eV per atom on average, and a compound carries its elements' errors in proportion.", "The states at the Fermi level are averaged over about 0.1 eV.", "A label such as Rh1 counts that element's sites, in the structure's order.", "The formation energy is relative to double hcp La and fcc Rh."], "caution": "Some of these results are doubtful; see the notes after them.", "structure": {"cell": {"a": 8.448, "b": 9.211, "c": 5.339}, "sites": [["La", "4e", 0, 0.25, 0.7209], ["Rh", "4c", 0.25, 0.25, 0.25], ["Rh", "8f", 0.2708, 0, 0], ["Rh", "8h", 0, 0.0832, 0.197]], "relaxed_in": "r²SCAN", "before_relaxation": {"source": "a guess, made by putting other elements into another crystal's structure, and relaxing or resizing it with learned potentials", "space_group": "Imma", "cell": {"a": 8.405, "b": 9.205, "c": 5.351}, "sites": [["La", "4e", 0, 0.25, 0.7163], ["Rh", "4c", 0.25, 0.25, 0.25], ["Rh", "8f", 0.2749, 0, 0], ["Rh", "8h", 0, 0.084, 0.1905]]}}, "values": {"formation_energy_eV_per_atom": -0.343, "energy_above_hull_meV_per_atom": 26, "cohesive_energy_eV_per_atom": 5.53, "band_gap_eV": 0.0, "states_at_fermi_level_per_eV_per_atom": 1.16, "unenhanced_sommerfeld_coefficient_mJ_per_K2_per_mol_of_atoms": 2.75, "density_g_per_cm3": 10.45, "volume_Å3_per_atom": 17.31, "magnetic_order": "none", "dimensions_of_bonding": 3, "is_polar": false, "nearest_neighbours_Å": {"Rh–Rh": 2.6, "La–Rh": 2.97}, "neighbours": {"La": "18 Rh at 2.97 to 3.57 Å", "Rh1": "8 Rh (4 at 2.63 and 4 at 2.67 Å) and 4 La (2 at 3.28 and 2 at 3.53 Å) [icosahedron]", "Rh2": "8 Rh at 2.63 to 2.69 Å and 4 La (2 at 3.23 and 2 at 3.57 Å)", "Rh3": "8 Rh (7 at 2.60 to 2.64 and 1 at 3.07 Å) and 3 La (1 at 2.97, 1 at 3.10 and 1 at 3.19 Å)"}, "lowest_mixture_of_other_formulas": [{"formula": "LaRh3", "space_group": "P6_3/mmc", "share_of_atoms": 0.667, "formation_energy_eV_per_atom": -0.553, "structure_is_from": "the Materials Project"}, {"formula": "Rh", "share_of_atoms": 0.333}], "energy_above_that_mixture_meV_per_atom": 26}, "measured": ["Measured on LaRh5 (P6/mmm): band gap 0 eV (a metal, no gap)."], "notes_on_the_results": {"notes": ["Learned potentials relaxed some other structures of this formula and put them higher, and DFT didn't calculate them, so one may still be lower. The nearest is in space group P6/mmm, and is estimated to lie about 10 meV per atom higher.", "The relaxed crystal is itself among the listed phases, one built by analogy with a form of LaCo₅.", "No lower state came from starting with parallel or opposed spins."]}, "run_times": {"relaxation_and_ground_state": ["The learned potential PET-MAD, first guess at the structure, which DFT may not use (12 atoms): 11 s on 4 vCPUs (AMD EPYC).", "r²SCAN single point, 13 runs (12 atoms): from 13 s (45 k-points, spin-polarised) to 32 s (192 k-points, spin-polarised, light settings) on 4 vCPUs, summing to 5.4 min.", "r²SCAN single point, 7 runs: from 9 s (12 atoms, 500 k-points) to 27 s (12 atoms, 192 k-points, spin-polarised, light settings) on 16 vCPUs, summing to 2.2 min.", "r²SCAN relaxation (12 atoms, 180 k-points, 5 steps): 9 s on 16 vCPUs (AMD EPYC).", "r²SCAN single point with band energies (12 atoms, 256 k-points, bands at 195 k-points): 22 s on 16 vCPUs (Intel Xeon).", "Together these used 65 vCPU-minutes."]}}